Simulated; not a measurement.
{"formula": "Hg2CdTe2S", "space_group": "Cmc2_1", "property": "lattice thermal conductivity", "of": {"temperature_K": 300}, "method": {"name": "the phonons' Boltzmann equation with three-phonon, four-phonon and isotope scattering, and wave-like tunnelling between branches, on forces from r²SCAN+rVV10", "program": "The DFT code, phono3py 4.13 and FourPhonon 1.3, with our own scripts for the force constants", "known_error": "In our test of r²SCAN near 300 K on 7 crystals with such strongly damped phonons, it was typically a factor of 1.4 from the measured value, and mostly too low."}, "notes": ["Hg and Cd are ordered here on sites with like surroundings, over which a real sample may mix them at random. The conductivity is the ordered model's. Scattering by disorder is left out, so the disordered alloy's may be several times lower, above all where it mixes unlike masses.", "The conductivity is a mean over directions, for the perfect lattice as it is at 0 K, whether or not that survives to this temperature.", "The force constants were fitted to the forces in 118 randomly displaced supercells, without the long-range forces of Born charges, for which the crystal's gap in r²SCAN+rVV10 is too narrow.", "The strongest bonds set the cubic forces' share, which says little of a loosely held atom.", "The carriers' medians are weighted by the heat that each mode carries, and that of the free path needn't be the product of the other two. These medians follow whichever modes still carry the heat, so more scattering can raise them.", "Branches are counted from the lowest at each wavevector.", "The phonons' mesh has 810 wavevectors, and a listed mode's share of the heat is that of all its equivalent wavevectors together. The modes nearest Γ also stand for the longer waves that the mesh misses, so their shares, and those of the lowest frequencies, depend on the mesh. The four-phonon rates are sampled at random, so the lifetime and share of a mode that is scattered mostly that way can be far off.", "Tunnelling between branches is in the conductivity, and is left out of the shares of the heat and of the medians.", "Wavevectors q are in the reciprocal axes of the conventional cell.", "The values leave out spin–orbit coupling.", "The remaining notes are on the crystal's structure and ground state.", "The ground state's two gaps alone don't show whether spin–orbit coupling has inverted the bands.", "With spin–orbit coupling a gap in r²SCAN+rVV10 is usually too narrow, unless the bands are inverted, so it needn't be nearer the real one than the gap without."], "caution": "Some of these results are doubtful; see the notes after them.", "structure": {"cell": {"a": 13.361, "b": 7.68, "c": 7.307}, "sites": [["Hg", "8b", 0.1575, 0.1805, 0], ["Cd", "4a", 0, 0.3595, 0.4562], ["Te", "8b", 0.1608, 0.1709, 0.6125], ["S", "4a", 0, 0.3436, 0.1097]], "relaxed_in": "r²SCAN+rVV10", "starting_structure": "a calculated one from the Alexandria database"}, "values": {"conductivity_W_per_m_K": 0.43, "conductivity_by_axis_W_per_m_K": {"a": 0.39, "b": 0.4, "c": 0.5}, "isotopically_pure_conductivity_W_per_m_K": 0.43, "conductivity_in_100_nm_grains_W_per_m_K": 0.36, "conductivity_by_axis_within_one_100_nm_grain_W_per_m_K": {"a": 0.32, "b": 0.34, "c": 0.42}, "frequency_below_which_heat_is_carried_in_100_nm_grains_cm-1": {"50%": 40, "90%": 79}, "percent_of_heat_by_the_lowest_three_branches_in_100_nm_grains": 32, "lattice_thermal_diffusivity_mm2_per_s": 0.34, "isochoric_heat_capacity_MJ_per_m3_K": 1.28, "heat_carriers": {"median_free_path_nm": 5.9, "median_speed_km_per_s": 1.2, "median_lifetime_ps": 3.7, "percent_of_heat_capacity_that_carries_half_the_heat": 1.3}, "frequency_below_which_heat_is_carried_cm-1": {"50%": 27, "90%": 78}, "percent_of_heat_by_frequency_cm-1": {"0 to 10": 22, "10 to 20": 21, "20 to 30": 9, "30 to 40": 6, "40 to 50": 5, "50 to 60": 7, "60 to 70": 11, "70 to 80": 12, "80 to 90": 4, "over 90": 3}, "percent_of_heat_by_branch": {"1": 18, "2": 24, "3": 2, "4": 2, "5": 2, "6": 3, "7 to 36": 50}, "modes_that_carry_the_most_heat": [{"branch": 2, "at": "q = (0, 0, 1/9)", "equivalent_wavevectors": 2, "frequency_cm-1": 6, "speed_km_per_s": 1.1, "lifetime_ps": 180, "percent_of_heat": 3.8}, {"branch": 2, "at": "q = (1/5, 0, 0)", "equivalent_wavevectors": 2, "frequency_cm-1": 7, "speed_km_per_s": 1.3, "lifetime_ps": 120, "percent_of_heat": 3.2}, {"branch": 2, "at": "q = (1/5, 1/9, 1/9)", "equivalent_wavevectors": 8, "frequency_cm-1": 13, "speed_km_per_s": 1.3, "lifetime_ps": 29, "percent_of_heat": 2.4}, {"branch": 1, "at": "q = (1/5, 0, 1/9)", "equivalent_wavevectors": 4, "frequency_cm-1": 9, "speed_km_per_s": 1.2, "lifetime_ps": 60, "percent_of_heat": 2.3}, {"branch": 1, "at": "q = (0, 0, 1/9)", "equivalent_wavevectors": 2, "frequency_cm-1": 6, "speed_km_per_s": 1.1, "lifetime_ps": 110, "percent_of_heat": 2.2}, {"branch": 2, "at": "q = (0, 1/9, 0)", "equivalent_wavevectors": 2, "frequency_cm-1": 6, "speed_km_per_s": 1.2, "lifetime_ps": 100, "percent_of_heat": 2.1}, {"branch": 2, "at": "q = (0, 1/9, 1/9)", "equivalent_wavevectors": 4, "frequency_cm-1": 11, "speed_km_per_s": 1.4, "lifetime_ps": 41, "percent_of_heat": 2.1}, {"branch": 1, "at": "q = (0, 1/9, 0)", "equivalent_wavevectors": 2, "frequency_cm-1": 6, "speed_km_per_s": 1.2, "lifetime_ps": 100, "percent_of_heat": 2.1}], "heat_capacity_weighted_anharmonic_linewidth_percent_of_frequency": 7.4, "that_linewidth_without_four_phonon_scattering_percent": 3.7, "cubic_forces_at_classical_thermal_displacements_percent_of_harmonic": 26, "four_phonon_percent_of_heat_carrying_phonons_scattering": 41, "tunnelling_percent_of_conductivity": 21}, "ground_state": {"method": "r²SCAN+rVV10", "program": "dft", "energy_above_hull_meV_per_atom": 56, "magnetic_order": "none"}, "notes_on_the_results": {"notes": ["The conductivity would be 103% higher without four-phonon scattering, and unchanged in the relaxation-time approximation. The rise without four-phonon scattering is more than those collisions' share suggests, partly since it rests on modes with little other scattering, which are sampled coarsely.", "Our own correction for the longest sound waves, which phono3py's mesh samples poorly, gives 9% of the conductivity.", "The grains' walls are taken to scatter every phonon. The conductivity in grains includes 0.09 W/(m K) of tunnelling, which was calculated again with the walls' scattering added to the modes' widths. The values by axis within one grain include tunnelling.", "Tunnelling isn't calculated again for the mean values without four-phonon scattering and with one isotope of each element, but is held at 0.09 W/(m K).", "By the fitted force constants, the lowest optical mode at Γ is 17 cm⁻¹, moving the atoms mostly along b, with 73% of its kinetic energy on Hg and 24% on Te; and the lowest mode of the waves that double the cell, at the zone-boundary point q = (1, 0, 0), is 14 cm⁻¹, with 77% of its kinetic energy on Hg and 21% on Te. Under 40 cm⁻¹ the fit can be off by tens of cm⁻¹, and can hide a weak instability. A mode can be low because its atoms are heavy, so these shares needn't show which atom is held most loosely.", "At 300 K its phonons are strongly damped. Heat then also shifts their frequencies, which is left out, and can change the value by a third or more.", "A separate calculation of its harmonic spectrum, by frozen waves, found no imaginary mode at its own wavevectors.", "The remaining notes are on the crystal's structure and ground state.", "In r²SCAN+rVV10, a gap as narrow as this crystal's is often half the real one, or less."]}, "run_times": {"this_property": ["Drawing of randomly displaced supercells: 1 s on 4 vCPUs (Intel Xeon).", "r²SCAN+rVV10 single point, 122 runs: from 23 s (36 atoms, 24 k-points) to 3.1 min (60 atoms, 36 k-points) on 16 vCPUs (AMD EPYC), summing to 1.9 h.", "phono3py and FourPhonon, phonon Boltzmann transport with three-phonon scattering and randomly sampled four-phonon processes, after a fit of force constants to given forces (12 atoms, 810 three-phonon q-points): 4.8 min on 16 vCPUs (AMD EPYC).", "Together these used 32 vCPU-hours."]}}